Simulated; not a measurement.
{"formula": "RbInS2", "space_group": "C2/c", "property": "Bader charges", "method": {"name": "r²SCAN+rVV10, with Bader's analysis of the density", "program": "our DFT code", "known_error": "In our tests on over 100 crystals, our DFT code's and VASP's mean charges of an element differed by 0.01 e in the median, and by about 0.3 e at most, in perchlorates, where our DFT code's match a calculation with all the electrons."}, "notes": ["A Bader charge is not an oxidation state: in a salt it's usually smaller, and in an alloy it also counts how the atoms share the space.", "Our own script averages the atoms' charges, and gives any maximum of the density on a bond between two like atoms of a non-metal or metalloid to those atoms.", "The remaining notes are on the crystal's structure and ground state.", "The gap in r²SCAN+rVV10 is typically 20 to 30% too narrow, by our tests."], "caution": "The crystal's structure or ground state is in some doubt; see the notes after the results.", "values": {"mean_charges_e": {"Rb": 0.83, "In": 1.31, "S": -1.07}, "mean_basin_volumes_Å3": {"Rb": 28.2, "In": 18.8, "S": 35.3}}, "structure": {"cell": {"a": 11.079, "b": 11.079, "c": 15.595, "beta": 100.26}, "sites": [["Rb", "8f", 0.035, 0.1876, 0.3874], ["Rb", "8f", 0.2156, 0.4384, 0.1133], ["In", "8f", 0.1017, 0.1882, 0.6594], ["In", "8f", 0.1469, 0.4367, 0.8408], ["S", "4e", 0, 0.428, 0.25], ["S", "4e", 0, 0.9471, 0.25], ["S", "8f", 0.0467, 0.3129, 0.9391], ["S", "8f", 0.2031, 0.0627, 0.5623], ["S", "8f", 0.2404, 0.1878, 0.2495]], "relaxed_in": "r²SCAN+rVV10", "starting_structure": "a measured one from the Crystallography Open Database"}, "ground_state": {"method": "r²SCAN+rVV10", "program": "our DFT code", "energy_above_hull_meV_per_atom": 0, "magnetic_order": "none"}, "notes_on_the_results": {"notes": ["The remaining notes are on the crystal's structure and ground state.", "Only estimates put some other structures of this formula higher, so one may still be lower. They rest partly on a stored DFT result in ABINIT's r²SCAN, shifted by a fit to the scale of our DFT code's r²SCAN+rVV10, and partly on structures that a learned potential relaxed, and DFT didn't."]}, "run_times": {"this_property": ["Our DFT code, r²SCAN+rVV10 single point with Bader charges (32 atoms, 48 k-points): 34 s on 16 vCPUs (AMD EPYC)."]}}